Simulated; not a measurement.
{"series": "A molecule breaks one of a surface atom's bonds (the etchant: HF; the proton's relay: none; the surface: amorphous SiO₂ with 4.1 OH per nm²; the site: 1; the bond: to *O (a back bond); the atom's bonds to the solid: 3)", "what_changes": "the atom's end groups", "about": "These values are gathered from the members' own records, and the series may have further members that aren't given here. A pair of members is compared in the methods that have both. The methods disagree on it if two put it in opposite orders, each by more than any stated margin, and it's otherwise too close to tell if one is within that margin. Signs are counted likewise. A percentage is null where the mean size is within the margin. Agreement between methods doesn't show that they're right.", "quantities": [{"quantity": "the barrier from the lowest earlier minimum on the surface to the saddle, in eV", "methods_and_checks": ["Plane-wave PAW DFT on slabs in the DFT code, with no zero-point terms. A learned potential proposed the structures, r²SCAN+rVV10 converged them, and any other method is a single point on those. Where 17 saddles from the same search were set against experiments, mostly for small molecules on silicon and metals, r²SCAN+rVV10's energy from the gas was off by 0.38 eV on average (70% of their mean size), and too low in 16. Against seven measured activation energies of eliminations from silanes, halodisilanes and germanes in the gas, r²SCAN+rVV10 with zero-point terms was off by 0.18 eV on average (8%), and missed our mark on the changes between like reactions (0.28 eV off, or about 100% of their mean size). On those molecules ωB97M-V (7%) and CCSD(T) (5%) met our marks. The highest step of one atom's removal didn't predict the measured activation energies of eight whole etches of Si and SiO₂, and missed our mark. Three of those, all by halogens or their atoms, had a stage for which no path to a stable product was found, and the other five were off by 0.8 eV on average (about 80%). RPBE has no dispersion term, so can put a state that dispersion binds, as it does a large adsorbed molecule, far too high. The methods' agreement is therefore also counted without it. A value “on a cluster” is a hybrid's on the slab, corrected to the named method on a cluster that is cut from it, and so isn't independent of that hybrid's."], "members": [{"member": "(OH)", "note": "Its own record lists a doubt.", "r²SCAN+rVV10": 1.38, "CCSD(T) on a cluster": 1.47, "HSE06-D3(BJ)": 1.48, "rev-vdW-DF2": 1.39, "RPBE": 1.53, "ωB97M-V": 1.38}, {"member": "F", "note": "Its own record lists a doubt. It counts from a form of the surface 0.24 eV below the prepared one.", "r²SCAN+rVV10": 1.4, "CCSD(T) on a cluster": 1.5, "HSE06-D3(BJ)": 1.43, "rev-vdW-DF2": 1.32, "RPBE": 1.33, "ωB97M-V": 1.42}], "agreement": {"margin": 0.03, "all methods but CCSD(T) on a cluster and RPBE": {"on_each_member's_sign": {"agree": 2, "disagree": 0}, "on_each_pair's_order": {"agree": 0, "disagree": 1}}, "all methods": {"on_each_member's_sign": {"agree": 2, "disagree": 0}, "on_each_pair's_order": {"agree": 0, "disagree": 1}}, "HSE06-D3(BJ) against r²SCAN+rVV10": {"on_each_member's_sign": {"agree": 2, "disagree": 0}, "on_each_pair's_order": {"agree": 0, "disagree": 0, "too_close_to_tell": 1}, "mean_difference": 0.065, "mean_absolute_difference_as_percent_of_the_mean_size": 4.7, "mean_absolute_difference_in_changes_between_members_as_percent_of_their_mean_size": null}, "rev-vdW-DF2 against r²SCAN+rVV10": {"on_each_member's_sign": {"agree": 2, "disagree": 0}, "on_each_pair's_order": {"agree": 0, "disagree": 0, "too_close_to_tell": 1}, "mean_difference": -0.035, "mean_absolute_difference_as_percent_of_the_mean_size": 3.2, "mean_absolute_difference_in_changes_between_members_as_percent_of_their_mean_size": null}, "ωB97M-V against r²SCAN+rVV10": {"on_each_member's_sign": {"agree": 2, "disagree": 0}, "on_each_pair's_order": {"agree": 0, "disagree": 0, "too_close_to_tell": 1}, "mean_difference": 0.01, "mean_absolute_difference_as_percent_of_the_mean_size": 0.7, "mean_absolute_difference_in_changes_between_members_as_percent_of_their_mean_size": null}, "CCSD(T) on a cluster against r²SCAN+rVV10": {"on_each_member's_sign": {"agree": 2, "disagree": 0}, "on_each_pair's_order": {"agree": 0, "disagree": 0, "too_close_to_tell": 1}, "mean_difference": 0.095, "mean_absolute_difference_as_percent_of_the_mean_size": 6.8, "mean_absolute_difference_in_changes_between_members_as_percent_of_their_mean_size": null}, "RPBE against r²SCAN+rVV10": {"on_each_member's_sign": {"agree": 2, "disagree": 0}, "on_each_pair's_order": {"agree": 0, "disagree": 0, "too_close_to_tell": 1}, "mean_difference": 0.04, "mean_absolute_difference_as_percent_of_the_mean_size": 7.9, "mean_absolute_difference_in_changes_between_members_as_percent_of_their_mean_size": null}}}, {"quantity": "the largest rise on the whole way from the reactants to the products, any desorption included, in eV", "methods_and_checks": ["Plane-wave PAW DFT on slabs in the DFT code, with no zero-point terms. A learned potential proposed the structures, r²SCAN+rVV10 converged them, and any other method is a single point on those. Where 17 saddles from the same search were set against experiments, mostly for small molecules on silicon and metals, r²SCAN+rVV10's energy from the gas was off by 0.38 eV on average (70% of their mean size), and too low in 16. Against seven measured activation energies of eliminations from silanes, halodisilanes and germanes in the gas, r²SCAN+rVV10 with zero-point terms was off by 0.18 eV on average (8%), and missed our mark on the changes between like reactions (0.28 eV off, or about 100% of their mean size). On those molecules ωB97M-V (7%) and CCSD(T) (5%) met our marks. The highest step of one atom's removal didn't predict the measured activation energies of eight whole etches of Si and SiO₂, and missed our mark. Three of those, all by halogens or their atoms, had a stage for which no path to a stable product was found, and the other five were off by 0.8 eV on average (about 80%). RPBE has no dispersion term, so can put a state that dispersion binds, as it does a large adsorbed molecule, far too high. The methods' agreement is therefore also counted without it. A value “on a cluster” is a hybrid's on the slab, corrected to the named method on a cluster that is cut from it, and so isn't independent of that hybrid's."], "members": [{"member": "(OH)", "note": "Its own record lists a doubt.", "r²SCAN+rVV10": 1.38, "CCSD(T) on a cluster": 1.47, "HSE06-D3(BJ)": 1.48, "rev-vdW-DF2": 1.39, "RPBE": 1.53, "ωB97M-V": 1.38}, {"member": "F", "note": "Its own record lists a doubt. It counts from a form of the surface 0.24 eV below the prepared one.", "r²SCAN+rVV10": 1.4, "CCSD(T) on a cluster": 1.5, "HSE06-D3(BJ)": 1.43, "rev-vdW-DF2": 1.32, "RPBE": 1.33, "ωB97M-V": 1.42}], "agreement": {"margin": 0.03, "all methods but CCSD(T) on a cluster and RPBE": {"on_each_member's_sign": {"agree": 2, "disagree": 0}, "on_each_pair's_order": {"agree": 0, "disagree": 1}}, "all methods": {"on_each_member's_sign": {"agree": 2, "disagree": 0}, "on_each_pair's_order": {"agree": 0, "disagree": 1}}, "HSE06-D3(BJ) against r²SCAN+rVV10": {"on_each_member's_sign": {"agree": 2, "disagree": 0}, "on_each_pair's_order": {"agree": 0, "disagree": 0, "too_close_to_tell": 1}, "mean_difference": 0.065, "mean_absolute_difference_as_percent_of_the_mean_size": 4.7, "mean_absolute_difference_in_changes_between_members_as_percent_of_their_mean_size": null}, "rev-vdW-DF2 against r²SCAN+rVV10": {"on_each_member's_sign": {"agree": 2, "disagree": 0}, "on_each_pair's_order": {"agree": 0, "disagree": 0, "too_close_to_tell": 1}, "mean_difference": -0.035, "mean_absolute_difference_as_percent_of_the_mean_size": 3.2, "mean_absolute_difference_in_changes_between_members_as_percent_of_their_mean_size": null}, "ωB97M-V against r²SCAN+rVV10": {"on_each_member's_sign": {"agree": 2, "disagree": 0}, "on_each_pair's_order": {"agree": 0, "disagree": 0, "too_close_to_tell": 1}, "mean_difference": 0.01, "mean_absolute_difference_as_percent_of_the_mean_size": 0.7, "mean_absolute_difference_in_changes_between_members_as_percent_of_their_mean_size": null}, "CCSD(T) on a cluster against r²SCAN+rVV10": {"on_each_member's_sign": {"agree": 2, "disagree": 0}, "on_each_pair's_order": {"agree": 0, "disagree": 0, "too_close_to_tell": 1}, "mean_difference": 0.095, "mean_absolute_difference_as_percent_of_the_mean_size": 6.8, "mean_absolute_difference_in_changes_between_members_as_percent_of_their_mean_size": null}, "RPBE against r²SCAN+rVV10": {"on_each_member's_sign": {"agree": 2, "disagree": 0}, "on_each_pair's_order": {"agree": 0, "disagree": 0, "too_close_to_tell": 1}, "mean_difference": 0.04, "mean_absolute_difference_as_percent_of_the_mean_size": 7.9, "mean_absolute_difference_in_changes_between_members_as_percent_of_their_mean_size": null}}}, {"quantity": "the saddle's energy from the gas, in eV", "methods_and_checks": ["Plane-wave PAW DFT on slabs in the DFT code, with no zero-point terms. A learned potential proposed the structures, r²SCAN+rVV10 converged them, and any other method is a single point on those. Where 17 saddles from the same search were set against experiments, mostly for small molecules on silicon and metals, r²SCAN+rVV10's energy from the gas was off by 0.38 eV on average (70% of their mean size), and too low in 16. Against seven measured activation energies of eliminations from silanes, halodisilanes and germanes in the gas, r²SCAN+rVV10 with zero-point terms was off by 0.18 eV on average (8%), and missed our mark on the changes between like reactions (0.28 eV off, or about 100% of their mean size). On those molecules ωB97M-V (7%) and CCSD(T) (5%) met our marks. The highest step of one atom's removal didn't predict the measured activation energies of eight whole etches of Si and SiO₂, and missed our mark. Three of those, all by halogens or their atoms, had a stage for which no path to a stable product was found, and the other five were off by 0.8 eV on average (about 80%). RPBE has no dispersion term, so can put a state that dispersion binds, as it does a large adsorbed molecule, far too high. The methods' agreement is therefore also counted without it. A value “on a cluster” is a hybrid's on the slab, corrected to the named method on a cluster that is cut from it, and so isn't independent of that hybrid's."], "members": [{"member": "(OH)", "note": "Its own record lists a doubt.", "r²SCAN+rVV10": 0.64, "CCSD(T) on a cluster": 0.87, "HSE06-D3(BJ)": 0.78, "rev-vdW-DF2": 0.69, "RPBE": 1.1, "ωB97M-V": 0.76}, {"member": "F", "note": "Its own record lists a doubt. It counts from a form of the surface 0.24 eV below the prepared one.", "r²SCAN+rVV10": 0.75, "CCSD(T) on a cluster": 1.0, "HSE06-D3(BJ)": 0.9, "rev-vdW-DF2": 0.79, "RPBE": 1.16, "ωB97M-V": 0.88}], "agreement": {"margin": 0.03, "all methods but CCSD(T) on a cluster and RPBE": {"on_each_member's_sign": {"agree": 2, "disagree": 0}, "on_each_pair's_order": {"agree": 1, "disagree": 0}}, "all methods": {"on_each_member's_sign": {"agree": 2, "disagree": 0}, "on_each_pair's_order": {"agree": 1, "disagree": 0}}, "HSE06-D3(BJ) against r²SCAN+rVV10": {"on_each_member's_sign": {"agree": 2, "disagree": 0}, "on_each_pair's_order": {"agree": 1, "disagree": 0}, "mean_difference": 0.145, "mean_absolute_difference_as_percent_of_the_mean_size": 20.9, "mean_absolute_difference_in_changes_between_members_as_percent_of_their_mean_size": 9.1}, "rev-vdW-DF2 against r²SCAN+rVV10": {"on_each_member's_sign": {"agree": 2, "disagree": 0}, "on_each_pair's_order": {"agree": 1, "disagree": 0}, "mean_difference": 0.045, "mean_absolute_difference_as_percent_of_the_mean_size": 6.5, "mean_absolute_difference_in_changes_between_members_as_percent_of_their_mean_size": 9.1}, "ωB97M-V against r²SCAN+rVV10": {"on_each_member's_sign": {"agree": 2, "disagree": 0}, "on_each_pair's_order": {"agree": 1, "disagree": 0}, "mean_difference": 0.125, "mean_absolute_difference_as_percent_of_the_mean_size": 18.0, "mean_absolute_difference_in_changes_between_members_as_percent_of_their_mean_size": 9.1}, "CCSD(T) on a cluster against r²SCAN+rVV10": {"on_each_member's_sign": {"agree": 2, "disagree": 0}, "on_each_pair's_order": {"agree": 1, "disagree": 0}, "mean_difference": 0.24, "mean_absolute_difference_as_percent_of_the_mean_size": 34.5, "mean_absolute_difference_in_changes_between_members_as_percent_of_their_mean_size": 18.2}, "RPBE against r²SCAN+rVV10": {"on_each_member's_sign": {"agree": 2, "disagree": 0}, "on_each_pair's_order": {"agree": 1, "disagree": 0}, "mean_difference": 0.435, "mean_absolute_difference_as_percent_of_the_mean_size": 62.6, "mean_absolute_difference_in_changes_between_members_as_percent_of_their_mean_size": 45.5}}}, {"quantity": "the adsorption energy, in eV", "methods_and_checks": ["Plane-wave PAW DFT on slabs in the DFT code, with no zero-point terms. A learned potential proposed the structures, r²SCAN+rVV10 converged them, and any other method is a single point on those. Where 17 saddles from the same search were set against experiments, mostly for small molecules on silicon and metals, r²SCAN+rVV10's energy from the gas was off by 0.38 eV on average (70% of their mean size), and too low in 16. Against seven measured activation energies of eliminations from silanes, halodisilanes and germanes in the gas, r²SCAN+rVV10 with zero-point terms was off by 0.18 eV on average (8%), and missed our mark on the changes between like reactions (0.28 eV off, or about 100% of their mean size). On those molecules ωB97M-V (7%) and CCSD(T) (5%) met our marks. The highest step of one atom's removal didn't predict the measured activation energies of eight whole etches of Si and SiO₂, and missed our mark. Three of those, all by halogens or their atoms, had a stage for which no path to a stable product was found, and the other five were off by 0.8 eV on average (about 80%). RPBE has no dispersion term, so can put a state that dispersion binds, as it does a large adsorbed molecule, far too high. The methods' agreement is therefore also counted without it. A value “on a cluster” is a hybrid's on the slab, corrected to the named method on a cluster that is cut from it, and so isn't independent of that hybrid's."], "members": [{"member": "(OH)", "note": "Its own record lists a doubt.", "r²SCAN+rVV10": -0.74, "CCSD(T) on a cluster": -0.6, "HSE06-D3(BJ)": -0.69, "rev-vdW-DF2": -0.7, "RPBE": -0.43}, {"member": "F", "note": "Its own record lists a doubt. It counts from a form of the surface 0.24 eV below the prepared one.", "r²SCAN+rVV10": -0.65, "CCSD(T) on a cluster": -0.5, "HSE06-D3(BJ)": -0.53, "rev-vdW-DF2": -0.53, "RPBE": -0.17, "ωB97M-V": -0.53}]}, {"quantity": "the reaction energy, in eV", "methods_and_checks": ["Plane-wave PAW DFT on slabs in the DFT code, with no zero-point terms. A learned potential proposed the structures, r²SCAN+rVV10 converged them, and any other method is a single point on those. Where 17 saddles from the same search were set against experiments, mostly for small molecules on silicon and metals, r²SCAN+rVV10's energy from the gas was off by 0.38 eV on average (70% of their mean size), and too low in 16. Against seven measured activation energies of eliminations from silanes, halodisilanes and germanes in the gas, r²SCAN+rVV10 with zero-point terms was off by 0.18 eV on average (8%), and missed our mark on the changes between like reactions (0.28 eV off, or about 100% of their mean size). On those molecules ωB97M-V (7%) and CCSD(T) (5%) met our marks. The highest step of one atom's removal didn't predict the measured activation energies of eight whole etches of Si and SiO₂, and missed our mark. Three of those, all by halogens or their atoms, had a stage for which no path to a stable product was found, and the other five were off by 0.8 eV on average (about 80%). RPBE has no dispersion term, so can put a state that dispersion binds, as it does a large adsorbed molecule, far too high. The methods' agreement is therefore also counted without it. A value “on a cluster” is a hybrid's on the slab, corrected to the named method on a cluster that is cut from it, and so isn't independent of that hybrid's."], "members": [{"member": "(OH)", "note": "Its own record lists a doubt. It's to the lowest product found, which is at another bond or site than the path. The path's own is -0.21 eV in r²SCAN+rVV10. ", "r²SCAN+rVV10": -1.66, "CCSD(T) on a cluster": -1.56, "HSE06-D3(BJ)": -1.61, "rev-vdW-DF2": -1.58, "RPBE": -1.48, "ωB97M-V": -1.59}, {"member": "F", "note": "Its own record lists a doubt. It counts from a form of the surface 0.24 eV below the prepared one.", "r²SCAN+rVV10": -1.38, "CCSD(T) on a cluster": -1.32, "HSE06-D3(BJ)": -1.3, "rev-vdW-DF2": -1.3, "RPBE": -1.24, "ωB97M-V": -1.32}], "agreement": {"margin": 0.03, "all methods but CCSD(T) on a cluster and RPBE": {"on_each_member's_sign": {"agree": 2, "disagree": 0}, "on_each_pair's_order": {"agree": 1, "disagree": 0}}, "all methods": {"on_each_member's_sign": {"agree": 2, "disagree": 0}, "on_each_pair's_order": {"agree": 1, "disagree": 0}}, "HSE06-D3(BJ) against r²SCAN+rVV10": {"on_each_member's_sign": {"agree": 2, "disagree": 0}, "on_each_pair's_order": {"agree": 1, "disagree": 0}, "mean_difference": 0.065, "mean_absolute_difference_as_percent_of_the_mean_size": 4.3, "mean_absolute_difference_in_changes_between_members_as_percent_of_their_mean_size": 10.7}, "rev-vdW-DF2 against r²SCAN+rVV10": {"on_each_member's_sign": {"agree": 2, "disagree": 0}, "on_each_pair's_order": {"agree": 1, "disagree": 0}, "mean_difference": 0.08, "mean_absolute_difference_as_percent_of_the_mean_size": 5.3, "mean_absolute_difference_in_changes_between_members_as_percent_of_their_mean_size": 0.0}, "ωB97M-V against r²SCAN+rVV10": {"on_each_member's_sign": {"agree": 2, "disagree": 0}, "on_each_pair's_order": {"agree": 1, "disagree": 0}, "mean_difference": 0.065, "mean_absolute_difference_as_percent_of_the_mean_size": 4.3, "mean_absolute_difference_in_changes_between_members_as_percent_of_their_mean_size": 3.6}, "CCSD(T) on a cluster against r²SCAN+rVV10": {"on_each_member's_sign": {"agree": 2, "disagree": 0}, "on_each_pair's_order": {"agree": 1, "disagree": 0}, "mean_difference": 0.08, "mean_absolute_difference_as_percent_of_the_mean_size": 5.3, "mean_absolute_difference_in_changes_between_members_as_percent_of_their_mean_size": 14.3}, "RPBE against r²SCAN+rVV10": {"on_each_member's_sign": {"agree": 2, "disagree": 0}, "on_each_pair's_order": {"agree": 1, "disagree": 0}, "mean_difference": 0.16, "mean_absolute_difference_as_percent_of_the_mean_size": 10.5, "mean_absolute_difference_in_changes_between_members_as_percent_of_their_mean_size": 14.3}}}]}